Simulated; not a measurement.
{"formula": "CaGeN2", "space_group": "I-42d", "property": "piezoelectric response", "method": {"name": "r²SCAN, from the Berry phases and stresses of strained cells, the Born charges and the vibrations at Γ, at 0 K", "program": "dft", "known_error": "In our tests of r²SCAN on three crystals like wurtzite, d₃₃ was 2 to 20% from the measured one, and a soft crystal's coefficients, or those whose electrons' and atoms' parts largely cancel, can be much further off."}, "notes": ["The coefficients are the independent ones of one domain, in Voigt's notation, with x along a and y in the plane of a and b. e is for a held strain, and d for a free crystal.", "The remaining notes are on the crystal's structure and ground state.", "A real form can lie above another if it is made at high pressure or temperature. DFT can also misrank two forms, as r²SCAN puts rutile above anatase, and hcp Co above bcc.", "The gap in r²SCAN is typically 20 to 30% too narrow, by our tests."], "caution": "The crystal's structure or ground state is in some doubt; see the notes after the results.", "values": {"largest_longitudinal_e_C_per_m2": 1.72, "largest_longitudinal_d_pC_per_N": 46.3, "largest_shear_d_pC_per_N": 228, "size_of_hydrostatic_d_pC_per_N": 0.0, "largest_longitudinal_g_mV_m_per_N": 180, "largest_thickness_coupling_k2_percent": 9.5, "largest_shear_thickness_coupling_k2_percent": 40.8, "largest_clamped_film_e31f_C_per_m2": 4.24, "largest_harvesting_figure_GPa": 96.5, "e_C_per_m2": {"e14": 0.57, "e36": 3.32}, "d_pC_per_N": {"d14": 6.4, "d36": 228}, "elastic_constants_GPa": {"C11": 312, "C12": 75.1, "C13": 95.6, "C33": 114, "C44": 90.0, "C66": 14.6}}, "structure": {"cell": {"a": 5.419, "c": 7.157}, "sites": [["Ca", "4a", 0, 0, 0], ["Ge", "4b", 0, 0, 0.5], ["N", "8d", 0.3295, 0.25, 0.125]], "relaxed_in": "r²SCAN", "starting_structure": "a calculated one from the Materials Project"}, "ground_state": {"method": "r²SCAN", "program": "dft", "energy_above_hull_meV_per_atom": 7, "magnetic_order": "none"}, "notes_on_the_results": {"notes": ["The longitudinal e is largest in size along (x, y, z) = (0.58, 0.58, 0.58), at +1.72 C/m². Of that, −0.54 comes from the electrons with the atoms held, and +2.26 from the atoms' shifts.", "A plate's most nearly longitudinal thickness vibration has a coupling k² of up to 9.5%, with the plate's normal along (x, y, z) = (0.57, 0.57, 0.59). Along it, the static permittivity with the cell held is 14.9, and the stiffness against stretching is 227 GPa. A shear thickness vibration's k² is up to 40.8%, with the normal along (x, y, z) = (0.88, 0.00, 0.48). Its motion is along (x, y, z) = (0.00, 1.00, 0.00), with an e of 1.64 C/m² in size and a stiffness at zero field of 32.0 GPa. The static permittivity along that normal is 13.8.", "In a film that its substrate holds in the plane, the transverse coefficient e₃₁,f, which is the charge on its faces for a stretch in the plane, is up to 4.24 C/m² in size, with the film's normal along (x, y, z) = (0.49, 0.49, 0.73). With that normal, e₃₁,f is −4.24 C/m² for a stretch along (x, y, z) = (0.71, −0.71, 0.00), against +0.05 for one across that. Of the −4.24, +0.74 comes from the electrons with the atoms held, and −4.98 from the atoms' shifts, to which the vibration at 145 cm⁻¹ (71% Ca, 16% Ge and 13% N, by kinetic energy) gives −2.91. The harvesting figure e₃₁,f²/ε is up to 96.5 GPa, with the normal along (x, y, z) = (0.53, 0.53, 0.67), where e₃₁,f is 4.16 C/m² in size and the film's relative permittivity is 20.2.", "In size, the largest longitudinal d is 46.3 pC/N, along (x, y, z) = (0.58, 0.58, 0.58). The largest voltage coefficient g of a plate with electrodes on its faces, which is d over the free crystal's permittivity, both along its normal, is 180 mV m/N, along (x, y, z) = (0.68, 0.68, 0.30). The largest shear coefficient of any cut is 228 pC/N in size, with the field along c, and the shear in the plane normal to the field. The crystal isn't polar, so an equal pressure on all sides gives no polarisation.", "The remaining notes are on the crystal's structure and ground state.", "The crystal lies 7 meV per atom above another structure of this formula, one from our own calculations in space group Pca2_1."]}, "run_times": {"this_property": ["r²SCAN DFPT Γ-point phonons, permittivity and Born charges with their ground state (8 atoms, 5×5×5 k-mesh, 5×5×5 k-mesh for the density and further k-points of its own for the field's response): 15 s on 16 vCPUs (AMD EPYC).", "r²SCAN single point with Berry-phase polarisation, 5 runs (8 atoms, 5×5×5 k-mesh): 9 to 17 s each on 4 vCPUs (AMD EPYC), summing to 63 s.", "Together these used 8.2 vCPU-minutes."]}}